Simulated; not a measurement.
{"fragment": "MoCl", "formula": "MoCl", "covered_by": "Cl*, 8 in the cell, or 7.2 a nm²", "face": "Mo(321)", "about": "Part of a network of reactions for the thermal atomic layer deposition of Mo on itself. The slab was cut from the crystal at rev-vdW-DF2's lattice (a = 3.149 Å), and is 8.2 Å thick, with its lowest 45% of atoms held. It has narrow (110) terraces, between close-packed steps. In rev-vdW-DF2's tests of this slab with Cl, CO and an adatom, a finer k-mesh than the energies' moved an energy of adsorption by up to 0.02 eV (0.9%), a wider cell (where the site was the same) by 0.010 eV (0.5%), and more held layers by 0.007 eV (0.4%), where the percentages are of those energies' mean size.", "method": "Plane-wave PAW DFT in our DFT code. rev-vdW-DF2 made the structures and vibrations, from starts that learned potentials proposed, and r²SCAN+rVV10, optB88-vdW and RPBE are single points on those structures. optB88-vdW is close kin to rev-vdW-DF2, so their agreement shows little. RPBE has no dispersion, so it binds large fragments too weakly, to the slab and to each other. A star marks what is adsorbed. Energies are electronic, with no zero-point energy unless they say so. PET-MAD ran with D3 dispersion. The slab is Mo66, with its lowest 30 atoms held, in a cell of 1.11 nm² by 25 Å, with a dipole correction. Its k-mesh is 2×2 shifted for structures and 3×3 for energies, which are extrapolated from a Gaussian smearing of 0.2 eV. Each energy had a search for lower electronic states. rev-vdW-DF2's also tested for a magnet, and the other methods have spin only where it found one. In a bond or a structure the slab's atoms are marked (s) and the layer's (l), and z is from the slab's highest atom under the layer alone. Atoms count as bonded within 1.22 times the sum of their covalent radii plus 0.1 Å, and hollows of different stacking aren't told apart. Wavenumbers are with the slab held still, so by the reduced mass the stretch of a bond to one of its atoms is too low, by up to about half where that atom is much the lighter. The layer is held still too, so the stretch of a heavy atom's bond to one of its light atoms can be several times too low. The layer's copies are spectators, and whatever the equation names is added to them. Every structure has that same count, which stay whole on the slab but are arranged anew, and its energy is taken against the layer alone, as its own search arranged it, which needn't be the lowest way. What is added can squeeze the spectators into the rest of a small cell, which can cost more than on a wide face at this coverage. Only a metal atom that is added, bare or in a complex, may bond to spectators, and not if one of its ligands is their like. Any other bond to one counts as another species, and so as another step. Whether such a layer would form, or last at a process's temperature, isn't tested here.", "the_layer_alone_in_rev-vdW-DF2": {"copies_by_their_bonds": {"Cl to 2 Mo": 5, "Cl to 3 Mo": 3}}, "known_errors": ["Against 9 binding energies of H, O and small molecules on Ru, Rh and Ir, derived from measurements, the mean absolute error was 0.33 eV (29% of the mean size) in rev-vdW-DF2, 0.49 (43%) in r²SCAN+rVV10, 0.33 (29%) in optB88-vdW and 0.29 (25%) in RPBE. In rev-vdW-DF2, all of them were too strong. RPBE's error is mostly that of NH₃ and two alkanes, which it binds too weakly or not at all. In rev-vdW-DF2, 7 differences between them of over 0.2 eV (0.61 on average) were 25% off, and 100% had the right sign. So rev-vdW-DF2 missed our pass mark (0.2 eV and 25%, with differences under 50% off and 85% right in sign). Trends between faces are barely tested. No measured case had a halogen, a precursor or a large ligand, or was on Mo or a compound.", "In all 26 whole reactions that were checked against tabulated enthalpies (of metal halides, carbonyls and RuO₄), all four methods put the way from the gaseous precursor to the film too far uphill, by a mean 1.6 to 1.9 eV a molecule (47% to 57% of the mean size). Their spread doesn't show this error, and how it's shared among the steps is unknown.", "That check is of clean faces. Among spectators only two values were checked, water's binding among O on Ru and CO's barrier to burning among O on Rh (with 0.44 of a layer, against the measured 0.5), and the mean absolute error was 0.18 eV (20% of the mean size) in rev-vdW-DF2, 0.33 (37%) in r²SCAN+rVV10, 0.18 (21%) in optB88-vdW and 0.27 (30%) in RPBE. These are too few for a pass.", "A lower arrangement may exist. A fragment that is no step's reactant has seldom had such a start.", "Of 161 random states and tops on covered faces, a search twice as long from another seed found one lower by over 0.1 eV for 29 (18%), by 1.12 eV at most, and only a higher one for 25. It found one for 1 of the 2 that had none.", "In 14 random cases with no spin in the narrower cells, VASP's r²SCAN+rVV10 gave the saddles' heights over their two ends within 0.008 eV of this program's on average (1.0% of their mean size), and 0.04 eV at worst."], "search": "The learned potential PET-MAD relaxed 56 starts, and then 32 changes to the lowest. Some were set aside, as it bonded to a spectator (40 starts). Another learned potential relaxed the lowest again. DFT relaxed 5 of the proposed structures.", "reaction": "Mo(solid) + HCl(g) → MoCl* + 0.5 H2(g)", "its_energy_eV": {"covered": {"rev-vdW-DF2": -0.14, "r²SCAN+rVV10": -0.21, "optB88-vdW": -0.09, "RPBE": 0.72, "range": "0.93 eV, 321% of their mean size (0.12 eV without RPBE)", "signs": "differ, but only by RPBE's"}, "clean": {"rev-vdW-DF2": -1.83, "r²SCAN+rVV10": -2.0, "optB88-vdW": -1.88, "RPBE": -1.44}}, "rise_from_the_clean_face_eV": {"rev-vdW-DF2": 1.69, "r²SCAN+rVV10": 1.78, "optB88-vdW": 1.79, "RPBE": 2.16, "range": "0.47 eV, 25% of their mean size (0.10 eV without RPBE)", "signs": "agree"}, "in_rev-vdW-DF2": {"bonded": "Mo to 6 Mo; Cl to 1 Mo", "bonded_on_the_clean_face": "Mo to 6 Mo; Cl to 2 Mo", "bonds_to_the_slab_Å": {"Mo1–Mo(s)": [2.44, 2.58, 2.7, 2.73, 2.9, 3.06], "Cl2–Mo(s)": [2.49]}, "own_bonds_Å": {"Mo1–Cl2": 2.47}, "bader_charge_e": -0.33, "bader_charges_e": {"Mo1": 0.23, "Cl2": -0.56}, "work_function_eV": {"the_layer_alone": 5.08, "with_it": 4.93}, "wavenumbers_cm-1": "72 105 125 165 204 282", "to_the_nearest_spectators_Å": ["Cl2–Cl(l) 3.50", "Mo1–Cl(l) 3.61", "Mo1–Cl(l) 3.79"], "structure_Å": "Mo1 0.00 0.00 0.55; Cl2 -1.80 0.34 2.22; Mo(s) -0.76 0.18 -1.76; Mo(s) 1.25 -1.75 -1.63; Mo(s) 2.20 0.71 -0.90; Mo(s) 0.25 2.52 -0.86; Mo(s) -2.59 -0.53 0.02; Mo(s) -0.71 -2.39 -0.11; Cl(l) -4.58 -1.54 1.23; Cl(l) -0.65 3.48 1.25; Cl(l) -0.05 -3.50 1.98"}, "doubts": ["Some of these results are doubtful; see the notes after them."], "notes_on_the_results": {"doubts": ["In rev-vdW-DF2 4 of 5 starts of MoCl* didn't stay as they were. The lowest of those bonded to a spectator, or changed or pushed off one, 1.15 eV below the given state, which may be short-lived.", "In rev-vdW-DF2 1 of 5 starts of MoCl* on the clean face didn't stay as they were. The lowest of those became Mo* + Cl*, 0.00 eV below the given state, which may be short-lived."]}, "run_times": ["a search for a fragment's layers with the learned potential PET-MAD (84 atoms): 1,745 s on 16 vCPUs (AMD EPYC).", "anneals by molecular dynamics, and relaxations with a learned potential, and not DFT (74 atoms): 164 s on one shared H100.", "relaxations with a learned potential, and not DFT, 2 runs (74 to 76 atoms): 1 to 2 s each on one shared H100.", "rev-vdW-DF2 relaxation of a slab in our DFT code, 10 runs (74 to 76 atoms): 88 to 371 s each on 16 vCPUs (AMD EPYC).", "rev-vdW-DF2 single point on a slab in our DFT code, with a search for lower electronic states, 3 runs (74 to 76 atoms): 23 to 975 s each on 16 vCPUs (AMD EPYC, Intel Xeon).", "a search for a fragment's poses with the learned potential PET-MAD (68 atoms): 179 s on 16 vCPUs (AMD EPYC).", "a search for a fragment's poses among spectators with the learned potential PET-MAD (76 atoms): 184 s on 16 vCPUs (AMD EPYC).", "r²SCAN+rVV10 single point on a slab in our DFT code, with a search for lower electronic states, 2 runs (74 to 76 atoms): 201 to 202 s each on 16 vCPUs (AMD EPYC).", "optB88-vdW single point on a slab in our DFT code, with a search for lower electronic states, 2 runs (74 to 76 atoms): 78 to 254 s each on 16 vCPUs (AMD EPYC, Intel Xeon).", "RPBE single point on a slab in our DFT code, with a search for lower electronic states, 2 runs (74 to 76 atoms): 42 to 65 s each on 16 vCPUs (AMD EPYC).", "rev-vdW-DF2 force constants of an adsorbate by finite differences in our DFT code (76 atoms): 252 s on 16 vCPUs (AMD EPYC)."]}